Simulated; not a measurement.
{"formula": "VP4O12", "space_group": "C2/m", "property": "refractive index and optical absorption", "method": {"name": "r²SCAN+U by independent particles, moved to HSE06's gap, without excitons, local fields, phonons or spin–orbit coupling", "program": "dft", "known_error": "We have no test on magnets, and in our tests on 54 other crystals with direct gaps over 1.2 eV, it missed the refractive index measured below the gap by 3% on average."}, "notes": ["The onsets share the error of HSE06's gap. In our tests on seven magnetic oxides of Ti or V, HSE06's gap was 0.9 to 2.2 eV wider than the measured one.", "Coordinates of k are in the reciprocal axes of the conventional cell.", "The remaining notes are on the crystal's structure and ground state.", "r²SCAN+U can choose the wrong magnetic order, or give one to a crystal that really has none.", "A U can give moments to a compound with one d electron that really has none, as it does the metal SrVO₃, and VO₂, whose ions really pair."], "caution": "Some of these results are doubtful; see the notes after them.", "values": {"refractive_index_at_long_wavelengths": 1.62, "electronic_permittivity": 2.61, "refractive_index_at_589_nm": 1.66, "refractive_index_at_589_nm_by_polarisation": {"along b": 1.57, "at 32° from c": 1.58, "at 19° from a": 1.82}, "birefringence_at_long_wavelengths": 0.186, "birefringence_at_589_nm": 0.247, "abbe_number": 15, "onset_of_direct_absorption_at_1_per_μm_eV": 3.33, "onset_above_band_gap_eV": 0.37, "onset_of_direct_absorption_at_10_per_μm_eV": 3.41, "direct_absorption_at_589_nm_per_μm": 0, "efficiency_of_an_ideal_solar_cell_0.5_μm_thick_by_direct_absorption_percent": 2.4}, "structure": {"cell": {"a": 16.829, "b": 12.643, "c": 5.172, "beta": 102.7}, "sites": [["V", "4e", 0.25, 0.25, 0], ["P", "8j", 0.0801, 0.2274, 0.1718], ["P", "8j", 0.195, 0.381, 0.4666], ["O", "4g", 0, 0.2821, 0], ["O", "4i", 0.3266, 0, 0.6128], ["O", "8j", 0.0685, 0.1312, 0.3089], ["O", "8j", 0.1093, 0.3276, 0.368], ["O", "8j", 0.1415, 0.2286, 0.9886], ["O", "8j", 0.2216, 0.374, 0.7619], ["O", "8j", 0.2462, 0.1602, 0.6895]], "relaxed_in": "r²SCAN+U (U = 1 eV on V)", "starting_structure": "a calculated one from the Materials Project"}, "ground_state": {"method": "r²SCAN+U", "program": "dft", "energy_above_hull_meV_per_atom": 38, "magnetic_order": "ferromagnetic", "kind_of_order_is_decided_in_this_method": false}, "notes_on_the_results": {"notes": ["Every transition is moved up by 1.54 eV, which makes the least direct gap 3.02 eV, as in HSE06. The band gap in HSE06 is 2.96 eV, and without phonons nothing is absorbed between the two.", "The transition across r²SCAN+U's least direct gap, at the zone-boundary point k = (0, 0, 0.5), is forbidden or nearly so: its Kane energy 2|p|²/m is under 0.01 eV. No transition at that point up to 3.0 eV higher has a mean Kane energy of 1 eV.", "Direct absorption that is under 1 per μm, but can still matter in a thick piece, begins at the least direct gap of 3.02 eV.", "Some polarisation reaches 1 per μm at 3.31 eV, and at 3.57 eV all of them do, a spread of 0.26 eV. The first polarisation lies perpendicular to the bc plane and the last at 28° from c, 63° apart.", "Up to 10 eV, the mean ε₂, smoothed by 0.1 eV, has 5 peaks, of which the lowest in energy and the most prominent are 1.5 at 3.6 eV, 1.2 at 5.4 eV, 1.2 at 6.2 eV and 1.3 at 7.5 eV.", "Sunlight (AM1.5G) offers 2.1 mA/cm² above the band gap of 2.96 eV, of which a film 500 nm thick on a mirror, with no reflection at its front, absorbs 1.0 by direct transitions. With only the radiative loss of a perfect absorber with that gap, a film's efficiency would be 2.4%. That is as uncertain as the absorption near the edge.", "The shift exceeds the gap that it corrects, so the strength of the absorption near the edge is uncertain. Where that absorption is strong, the index is uncertain too, even at long wavelengths. In a magnet one shift for all transitions is crude, and those within an ion's own shell, which colour many such crystals, are missing.", "The remaining notes are on the crystal's structure and ground state.", "Another structure of this formula, one from the Materials Project in space group Pbcn, lies 19 meV per atom below the crystal.", "The magnetic order is undecided, since the lowest states are too close to rank with confidence.", "The gap depends on the order: in r²SCAN+U and on the same k-points, another state, with opposed spins and no net moment, has a gap that is 0.18 eV wider."]}, "run_times": {"this_property": ["HSE06 single point with band energies (34 atoms, 12 k-points, bands at 3 k-points, spin-polarised): 72 s on 16 vCPUs (AMD EPYC).", "r²SCAN+U single point with independent-particle optics (34 atoms, 96 k-points, 226 bands, k·p interpolation between the k-points, spin-polarised): 2.3 min on 16 vCPUs (AMD EPYC).", "r²SCAN+U single point with independent-particle optics (34 atoms, 96 k-points, 1 k-point for the optics, 55 empty bands, spin-polarised): 1.8 min on 16 vCPUs (AMD EPYC).", "Together these used 85 vCPU-minutes."]}}